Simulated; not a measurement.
{"formula": "GaAsO4", "space_group": "P3_121", "property": "point defect", "of": {"defect": "Cl on O's site", "site": ["O", "6c", 0.1014, 0.7044, 0.7949]}, "method": {"name": "HSE06 supercell at one k-point, with the atoms held where r²SCAN left them after a search in PBEsol, and corrected for its size", "program": "VASP 6.6.1, with our DFT code for the band gap and the permittivities, and pydefect 0.10.1 for the correction", "known_error": "Twenty donors' levels were 0.13 eV from measured ones on average, but the eight deeper than 0.1 eV were 0.3 off and the worst 1.2."}, "notes": ["Only the nearest neighbours are listed, so longer bonds may be left out.", "The remaining notes are on the crystal's structure and ground state.", "The gap in r²SCAN is typically 20 to 30% too narrow, by our tests."], "caution": "Some of these results are doubtful; see the notes after them.", "structure": {"cell": {"a": 4.999, "c": 11.439}, "sites": [["Ga", "3a", 0.451, 0, "1/3"], ["As", "3b", 0.4491, 0, "5/6"], ["O", "6c", 0.0801, 0.6825, 0.2836], ["O", "6c", 0.1014, 0.7044, 0.7949]], "relaxed_in": "r²SCAN", "starting_structure": "a measured one from the Crystallography Open Database"}, "values": {"host_band_gap_eV": 5.41, "stable_charges": [1, -1], "transition_levels": [{"charges": "+1/-1", "above_valence_band_eV": 4.15, "below_conduction_band_eV": 1.26}]}, "ground_state": {"method": "r²SCAN", "program": "our DFT code", "energy_above_hull_meV_per_atom": 0, "magnetic_order": "none"}, "notes_on_the_results": {"notes": ["Charges from +1 to −1 were calculated, in a supercell of 72 atoms whose images lie 10.0 Å apart. There, at one mean-value k-point, away from Γ, VASP relaxed ten defect structures with PBEsol, and then, with r²SCAN, the best at each charge that the defect held. A relaxation stops, often at its first step in the second functional, once it is predicted to gain under 4 meV more in the first or 8 meV in the second, and that gain is counted. One that runs out of steps may have up to 50 meV left. The size correction (after Kumagai and Oba) uses a static permittivity of 5.9 to 6.0 by axis. Of two sites it is on the one that is lowest at a charge of +1, by 0.43 eV in PBEsol. Its other charges were started only there, and on another site its levels may differ.", "VASP then ran HSE06 on three of the defect's structures and on the perfect cell, with the atoms held. Those are the states that were stable in r²SCAN or might become so, and the hybrid hasn't tested any other charge. The valence-band top is the perfect cell's highest level, moved by r²SCAN's step from its k-point to the true top, and the gap of 5.4 eV is HSE06's by our DFT code.", "As the Fermi level rises through the gap, the defect's charge goes from +1 to −1. (+1/−1) lies 4.15 eV above the valence-band top and 1.26 eV below the conduction-band bottom. It takes more than one electron at once (negative U), and there the charge 0 lies 0.21 eV higher.", "Counting from the valence-band top, the study from r²SCAN's energies, in the same gap, has (+1/−1) at 4.04 eV.", "At a charge of +1, it has 1 As at 2.10 Å, where O had 1 As at 1.68 Å and 1 Ga at 1.84 Å (of which 1 Ga is now 2.95 Å away), and lies 0.4 Å off the site, and one Ga atom has moved 1.2 Å away from the defect's site. At a charge of −1, it has 1 Ga at 2.15 Å, where O had 1 As at 1.68 Å and 1 Ga at 1.84 Å (of which 1 As is now 2.82 Å away), and lies 1.3 Å off the site.", "HSE06 often makes so wide a gap too narrow, by a few tenths of an eV or, in the widest, by over 2 eV, so levels may lie further from one edge or both than is given, and one just inside the true gap may be missed."]}, "run_times": {"this_property": ["Our DFT code, r²SCAN single point (18 atoms, 50 k-points): 8 s on 4 vCPUs (AMD EPYC 9R45).", "Our DFT code, HSE06 single point (18 atoms, 36 k-points): 29 s on 16 vCPUs (AMD EPYC).", "Our DFT code, r²SCAN single point with band energies (18 atoms, 72 k-points, bands at 4 k-points): 12 s on 4 vCPUs (Intel Xeon 6975P-C).", "Our DFT code, r²SCAN DFPT Γ-point phonons, permittivity and Born charges with their ground state (18 atoms, 50 k-points, further k-points of its own for the field's response): 1.8 min on 4 vCPUs (Intel Xeon 6975P-C).", "pydefect, finite-size charge corrections, 11 runs: 2 to 3 s each on 4 vCPUs, summing to 30 s.", "Its runs, timed or not, include those on the perfect crystal, and the semilocal search for the defect's structures."]}}